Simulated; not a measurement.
{"formula": "Na2Cu(NO3)4", "space_group": "P2_1/c", "property": "band gap", "method": {"name": "HSE06, without phonons or spin–orbit coupling", "program": "dft", "known_error": "In our tests on nine magnetic oxides of copper, HSE06's gap was always wider than the measured one, by 1.4 eV on average."}, "notes": ["The least direct gap is taken within one spin.", "Excitations within a partly filled d shell can absorb light far below this gap.", "Coordinates of k are in the reciprocal axes of the conventional cell.", "The remaining notes are on the crystal's structure and ground state.", "r²SCAN can choose the wrong magnetic order, or give one to a crystal that really has none."], "caution": "The crystal's structure or ground state is in some doubt; see the notes after the results.", "values": {"band_gap_eV": 4.02, "gap_type": "between opposite spins", "valence_top_at": "Γ", "conduction_bottom_at": "zone-boundary point k = (0.5, 0, 0)", "least_direct_gap_eV": 4.49, "least_direct_gap_at": "zone-boundary point k = (0.5, 0, −0.5)", "sizes_of_the_largest_moments_within_atomic_spheres_μB": {"Cu": 0.75}}, "structure": {"cell": {"a": 6.989, "b": 7.705, "c": 8.946, "beta": 91.17}, "sites": [["Na", "4e", 0.2784, 0.0638, 0.3855], ["Cu", "2a", 0, 0, 0], ["N", "4e", 0.1428, 0.1019, 0.7276], ["N", "4e", 0.3043, 0.7118, 0.5608], ["O", "4e", 0.0466, 0.5251, 0.1886], ["O", "4e", 0.1494, 0.1453, 0.8675], ["O", "4e", 0.1678, 0.6992, 0.4626], ["O", "4e", 0.2348, 0.1916, 0.6411], ["O", "4e", 0.3252, 0.5971, 0.6554], ["O", "4e", 0.4083, 0.6588, 0.0535]], "relaxed_in": "r²SCAN", "starting_structure": "a calculated one from the Materials Project"}, "ground_state": {"method": "r²SCAN", "program": "dft", "energy_above_hull_meV_per_atom": 0, "band_gap_eV": 1.73, "magnetic_order": "ferromagnetic", "kind_of_order_is_decided_in_this_method": false}, "notes_on_the_results": {"notes": ["The valence top is in the majority spin, and the conduction bottom in the other.", "The remaining notes are on the crystal's structure and ground state.", "The magnetic order is undecided, since the lowest states are too close to rank with confidence.", "The gap depends on the order: in r²SCAN and on the same k-points, another state, with opposed spins and no net moment, has a gap that is 0.05 eV wider."]}, "run_times": {"this_property": ["HSE06 single point with band energies (38 atoms, 3×3×3 k-mesh, bands at 8 k-points, spin-polarised): 1.9 min on 32 vCPUs (AMD EPYC)."]}}